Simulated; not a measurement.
{"formula": "Ca3Cu5Ga6", "space_group": "Pmmn", "property": "electric field gradients and quadrupole couplings", "method": {"name": "r²SCAN", "program": "dft", "known_error": "In our tests on 74 crystals, 83 quadrupole couplings of various elements lay typically 10% from the measured ones, and within 25% four times in five, though small ones can be far off."}, "caution": "Some of these results are doubtful; see the notes after them.", "structure": {"origin_choice": 2, "cell": {"a": 4.169, "b": 12.431, "c": 9.249}, "sites": [["Ca", "2a", 0.25, 0.25, 0.2389], ["Ca", "4e", 0.25, 0.5543, 0.2577], ["Cu", "2a", 0.25, 0.25, 0.7138], ["Cu", "4e", 0.25, 0.1394, 0.9542], ["Cu", "4e", 0.25, 0.5898, 0.633], ["Ga", "2b", 0.25, 0.75, 0.0699], ["Ga", "2b", 0.25, 0.75, 0.4711], ["Ga", "4e", 0.25, 0.102, 0.5142], ["Ga", "4e", 0.25, 0.5693, 0.9144]], "relaxed_in": "r²SCAN", "starting_structure": "a calculated one from the Alexandria database"}, "values": {"sites": null}, "ground_state": {"method": "r²SCAN", "program": "dft", "energy_above_hull_meV_per_atom": 39, "magnetic_order": "none"}, "notes_on_the_results": {"notes": ["The gradients are for atoms at rest. Vzz is the tensor's principal value of largest size, in 10²¹ V/m², and η its asymmetry. C_Q is the size of eQVzz/h, for ⁶³Cu, which has spin 3/2 and Q = −220 mb (Stone, IAEA, INDC(NDS)-0833, 2021). A site's number counts its element's sites in the structure's order. None is given as a value, since a gradient at Cu didn't settle.", "At Cu1, Vzz = +1.15 along a and η = 0.16, so ⁶³Cu has C_Q = 6.14 MHz and its NQR line at 3.08 MHz. A coarser mesh of k-points changes it by 15%.", "At Cu2, Vzz = +3.30 at 82° to its shortest bond (to Ga) and η = 0.33, so ⁶³Cu has C_Q = 17.6 MHz and its NQR line at 8.94 MHz. A coarser mesh of k-points changes it by 7%.", "The gradient at Cu3 didn't settle, since its Vzz of about +1.54 changes by 0.49 on a coarser mesh of k-points.", "By Löwdin's projections, Cu1's d orbitals hold 9.71 electrons, and dxy + dx²−y² − (dxz + dyz)/2 − dz² is 0.00, with z along the axis of Vzz; Cu2's d orbitals hold 9.71 electrons, and dxy + dx²−y² − (dxz + dyz)/2 − dz² is −0.04, with z along the axis of Vzz. These counts move charge from anions to cations, so they compare only between sites with like neighbours, and to about 0.03 electron. A positive imbalance makes Vzz more positive, but uneven p orbitals, which aren't counted, often outweigh it.", "Vzz at other sites: Ca1 +1.62, Ca2 +1.82, Ga1 +7.86, Ga2 +2.59, Ga3 −6.03, Ga4 −3.61.", "At another element's site that isn't called unsure, a coarser mesh of k-points may change the gradient by up to a quarter, or by 0.04 × 10²¹ V/m² where it is small."]}, "run_times": {"this_property": ["r²SCAN single point with electric field gradients, 2 runs (28 atoms): 26 s (120 k-points) and 1.8 min (216 k-points) on 16 vCPUs.", "r²SCAN single point (28 atoms, 192 k-points): 73 s on 16 vCPUs (Intel Xeon).", "Together these used 55 vCPU-minutes."]}}